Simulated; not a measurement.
{"material": "amorphous SiO₂/largely crystalline HfO₂ with an oxide layer of Gd, at 10.9×10¹⁴ cations/cm²", "family": "thinner and thicker dipole layers between amorphous silica and largely crystalline hafnia", "design": {"dopant": "Gd", "codopant": null, "share": 50, "cations": 12}, "added_cations_1e14_per_cm2": {"Gd": 10.88}, "method": "Learned potentials made this structure. NEP89 quenched the two films, and PET-MAD relaxed them, and then, with every mass set to 25 u, melted the middle of the stack at 5000 K, held it at 3200 K for 4.5 ps, cooled it to 1400 K in 9 ps and then to 100 K, and relaxed it. r²SCAN in VASP at 420 eV (PAW, Γ point, dipole correction) then relaxed it for up to 12 steps, towards 0.12 eV/Å. Atoms tagged 0 stayed where the potentials put them, and those tagged 2 moved as one body. A threshold shift is the vacuum step of a blank, which is the same stack with a layer of HfO₂, less this stack's. The learned potential is poor for open 4f shells, so it melted Y in place of Gd, and only the DFT relaxation tells the two apart. There Gd is trivalent, with its 4f electrons held in the core, so their levels are left out of the gap. Our DFT code has no PAW file of Eu, Gd or Yb with 4f in the core, so VASP calculated these cells. The undoped ones are our DFT code's. The blank's layer has as many cations as this one. What HSE06 adds to the blank is taken from a blank with eight. No cell was tested for whether bonds still join the silica to the hafnia.", "check_against_measurements": "At this dose the method failed its check. With La, Al and Y, mean shifts from the blank were 0.37 V off, where predicting no shift gives 0.29, though the three came out in the measured order. From the stack with no layer, which wasn't the check's zero, they were 0.20 V off. The measured values were interpolated or scaled from other doses, and the other elements and quantities are unchecked at this one. Measured with Gd alone, in other stacks: about −0.35 V from a cap of unknown dose, though +0.11 V without the gate's silicon overlayer (Caraveo-Frescas et al., Applied Physics Letters, 2012).", "limits": "There is no silicon channel, gate metal or fixed charge, and the layer was put at the interface by hand. The potentials have no explicit long-range electrostatics. PET-MAD's energies favour large dipoles more than r²SCAN's do, so it probably exaggerates differences between layers. The slab's free faces can set its gap. The melt's height is fixed by an assumed volume for each oxide, which the added thickness mostly repeats.", "note": "This is one small glass. Its step scatters from glass to glass by 0.6 to 1.2 V, depending on the layer, so only the mean of many is a prediction. A state's shares are of its weight inside VASP's PAW spheres, and another division would give other shares.", "zero_of_the_shifts": "The blank only adds HfO₂ to HfO₂, which should shift nothing, yet its vacuum step lies 0.41 ± 0.05 V from that of the stack with no layer, for an unknown cause. So the zero of these shifts is unsure by about that much, and those from the blank were mostly more negative than the measured ones.", "threshold_shift_of_all_cells_V": {"mean": -0.701, "standard_error": 0.078, "cells": 128, "mean_from_the_stack_with_no_layer": -0.291}, "r2SCAN": {"vacuum_step_hafnia_less_silica_eV": -1.325, "slab_gap_eV": 4.459, "highest_filled_state_shares": {"O": 0.95, "Si": 0.0, "Hf": 0.0, "Gd": 0.04}, "lowest_empty_state_shares": {"O": 0.15, "Si": 0.0, "Hf": 0.84, "Gd": 0.01}, "threshold_shift_V": -0.926, "largest_force_left_eV_per_angstrom": 0.317, "dopants": {"Gd": {"effective_coordination_number": 5.25, "oxygen_bond_angstrom": 2.302, "share_of_its_oxygens_on_Si": 0.46, "share_of_its_oxygens_on_Hf": 0.44}}, "Si_O_Si_bridges": 40, "oxygens_on_one_Si": 16, "O_O_bonds": 0}, "structure_from_the_learned_potentials": {"cell_angstrom": [10.5, 10.5, 30.0], "elements": "O O O O O Si Si Si Si O Si Si O O O O O O O O Si Si O O Si Si O O O O Si O O Si Si O O Si O O Si Si Si Si O Si O O O O O O Si Si O O O Si O O O O O Si O O O O O Si O O Hf O Hf Hf Hf Hf O O O O O O O O O O O Hf O O O O O O O O O O O O O O Hf Hf Hf O O O O O Hf Hf Hf O O O O O Hf Hf Hf Hf Hf Hf O Hf O Hf Hf O O O O O Hf Hf O O Hf O O O O O O Gd Gd O Gd O Gd O Gd O Gd O O O O Gd O Gd O Gd O Gd O O Gd O O Gd", "tags": "011010011110010011100101011000111100001111111011100001110000000000111001221111211121211221222121121212211212212121211212122122221122111121222112111111111111111111111111111111", "positions_angstrom": [[1.5, 6.109, 8.355], [10.061, 6.256, 9.919], [9.107, 4.811, 14.424], [9.453, 1.032, 5.028], [7.565, 5.768, 12.292], [4.208, 8.184, 6.034], [9.647, 2.476, 5.823], [6.104, 5.859, 11.517], [8.469, 6.155, 13.614], [3.886, 9.316, 10.434], [7.383, 4.171, 9.356], [3.072, 6.487, 8.222], [7.533, 4.379, 7.725], [4.148, 0.864, 16.215], [8.498, 3.562, 5.41], [2.8, 2.696, 7.348], [2.276, 1.542, 9.664], [0.961, 3.819, 9.89], [5.822, 0.515, 10.759], [9.347, 2.106, 7.386], [7.524, 4.675, 6.138], [10.224, 4.71, 10.494], [7.769, 8.031, 7.467], [6.68, 2.787, 9.9], [6.704, 9.218, 7.497], [0.307, 7.134, 8.694], [5.432, 7.372, 11.466], [3.265, 4.152, 5.263], [8.193, 6.123, 5.754], [9.105, 8.671, 5.227], [1.584, 2.556, 10.706], [2.296, 3.116, 14.818], [9.276, 0.531, 9.524], [5.426, 10.424, 15.94], [9.963, 10.041, 5.54], [0.976, 9.902, 5.02], [5.645, 8.907, 6.312], [2.952, 1.328, 8.212], [6.036, 2.384, 12.606], [2.423, 2.943, 12.028], [3.909, 7.761, 10.978], [4.985, 10.214, 9.643], [9.556, 0.705, 11.103], [6.218, 5.675, 15.403], [0.029, 4.9, 12.059], [2.338, 2.895, 5.791], [8.172, 1.365, 11.715], [3.548, 6.748, 9.755], [6.529, 5.395, 9.991], [3.351, 7.867, 7.387], [0.69, 3.065, 5.659], [9.98, 10.101, 7.162], [4.397, 5.188, 5.902], [6.648, 1.815, 11.218], [5.929, 9.138, 8.903], [2.786, 7.664, 12.192], [5.934, 4.643, 5.698], [2.359, 10.478, 5.636], [3.961, 5.355, 7.47], [3.424, 9.337, 5.214], [2.252, 0.192, 7.268], [2.692, 1.472, 5.041], [4.458, 0.77, 8.476], [8.807, 7.499, 6.36], [10.143, 7.243, 7.224], [4.354, 6.725, 5.287], [0.691, 8.4, 9.572], [4.952, 4.974, 12.189], [8.858, 4.005, 10.012], [9.003, 0.622, 7.944], [7.481, 0.161, 7.514], [2.307, 6.805, 16.47], [3.897, 5.049, 24.551], [5.047, 3.298, 24.976], [8.155, 8.631, 20.858], [2.526, 5.108, 17.513], [0.049, 6.844, 19.545], [0.328, 10.409, 19.496], [10.297, 3.308, 24.98], [9.43, 8.745, 19.115], [6.862, 8.286, 19.279], [1.427, 6.833, 21.279], [2.605, 3.306, 24.926], [9.743, 1.551, 14.204], [5.367, 5.049, 23.162], [9.056, 9.407, 16.211], [9.292, 3.255, 21.026], [5.366, 8.551, 23.159], [10.293, 10.307, 24.974], [5.459, 10.236, 19.503], [7.851, 10.305, 24.925], [7.893, 8.555, 22.968], [5.368, 1.552, 23.157], [4.263, 1.317, 19.161], [2.602, 10.302, 24.922], [9.182, 6.82, 20.958], [9.389, 4.926, 19.18], [2.646, 1.558, 22.967], [9.543, 1.584, 19.095], [2.644, 8.556, 22.962], [1.457, 3.433, 21.284], [5.044, 10.301, 24.972], [5.042, 6.799, 24.974], [3.958, 3.4, 20.768], [5.421, 6.806, 19.8], [1.232, 10.308, 23.449], [3.008, 1.556, 20.823], [7.895, 5.054, 22.97], [10.293, 6.804, 24.976], [0.88, 0.074, 17.506], [7.85, 6.808, 24.925], [4.689, 6.153, 15.254], [6.485, 3.302, 23.45], [8.104, 1.588, 20.806], [1.235, 3.308, 23.451], [1.443, 8.443, 19.229], [6.72, 6.812, 21.378], [7.897, 1.557, 22.969], [6.717, 10.246, 21.195], [7.854, 3.305, 24.926], [2.836, 5.124, 20.886], [3.894, 8.55, 24.548], [9.145, 8.554, 24.553], [8.006, 4.947, 20.838], [6.481, 6.801, 23.45], [9.148, 5.054, 24.554], [2.6, 6.806, 24.918], [3.9, 1.551, 24.55], [4.003, 6.81, 21.245], [0.257, 3.318, 19.59], [6.483, 10.303, 23.45], [0.116, 8.556, 23.163], [4.03, 10.265, 21.081], [6.785, 3.239, 21.282], [1.519, 10.299, 21.192], [8.26, 2.823, 16.509], [9.148, 1.557, 24.554], [2.85, 8.556, 20.816], [0.118, 1.56, 23.163], [2.646, 5.051, 22.965], [1.23, 6.805, 23.446], [1.464, 5.223, 19.316], [1.611, 1.721, 19.361], [0.116, 5.055, 23.161], [9.969, 9.841, 11.884], [3.954, 5.519, 19.022], [1.256, 8.938, 14.714], [7.651, 2.541, 14.353], [3.383, 7.777, 14.608], [6.723, 0.776, 15.317], [9.18, 4.718, 16.845], [9.914, 6.832, 17.452], [7.866, 7.94, 17.275], [6.901, 1.404, 19.126], [0.584, 3.197, 13.517], [4.301, 8.503, 19.3], [0.804, 8.51, 16.813], [7.02, 5.823, 16.857], [0.254, 1.805, 11.396], [7.284, 6.727, 14.625], [9.278, 10.372, 21.014], [9.839, 9.806, 14.17], [6.177, 4.14, 14.824], [0.491, 7.745, 11.632], [4.919, 9.134, 15.112], [5.278, 3.325, 19.013], [9.495, 7.395, 13.323], [4.267, 3.506, 13.485], [6.584, 5.128, 19.433], [6.193, 9.93, 17.379], [2.368, 1.858, 16.806], [3.704, 3.532, 17.384], [0.82, 3.784, 17.392], [8.147, 0.88, 17.27]]}, "structure_after_r2SCAN": {"cell_angstrom": [10.5, 10.5, 30.0], "elements": "O O O O O Si Si Si Si O Si Si O O O O O O O O Si Si O O Si Si O O O O Si O O Si Si O O Si O O Si Si Si Si O Si O O O O O O Si Si O O O Si O O O O O Si O O O O O Si O O Hf O Hf Hf Hf Hf O O O O O O O O O O O Hf O O O O O O O O O O O O O O Hf Hf Hf O O O O O Hf Hf Hf O O O O O Hf Hf Hf Hf Hf Hf O Hf O Hf Hf O O O O O Hf Hf O O Hf O O O O O O Gd Gd O Gd O Gd O Gd O Gd O O O O Gd O Gd O Gd O Gd O O Gd O O Gd", "tags": "011010011110010011100101011000111100001111111011100001110000000000111001221111211121211221222121121212211212212121211212122122221122111121222112111111111111111111111111111111", "positions_angstrom": [[1.5, 6.109, 8.355], [9.899, 6.31, 9.742], [8.92, 4.991, 14.206], [9.453, 1.032, 5.028], [7.381, 5.802, 12.171], [4.208, 8.184, 6.034], [9.647, 2.476, 5.823], [5.92, 5.884, 11.409], [8.225, 6.329, 13.46], [3.81, 9.341, 10.375], [7.302, 4.189, 9.334], [3.072, 6.487, 8.222], [7.533, 4.379, 7.725], [3.996, 1.316, 15.543], [8.498, 3.562, 5.41], [2.8, 2.696, 7.348], [2.222, 1.594, 9.636], [0.827, 3.881, 9.811], [5.82, 0.466, 10.726], [9.347, 2.106, 7.386], [7.524, 4.675, 6.138], [10.133, 4.834, 10.408], [7.769, 8.031, 7.467], [6.622, 2.763, 9.78], [6.704, 9.218, 7.497], [0.317, 7.159, 8.664], [5.346, 7.433, 11.419], [3.265, 4.152, 5.263], [8.193, 6.123, 5.754], [9.105, 8.671, 5.227], [1.483, 2.631, 10.626], [2.07, 3.512, 14.752], [9.191, 0.587, 9.51], [5.2, 10.732, 15.506], [9.963, 10.041, 5.54], [0.976, 9.902, 5.02], [5.645, 8.907, 6.312], [2.952, 1.328, 8.212], [5.829, 2.482, 12.417], [2.289, 3.049, 11.956], [3.826, 7.798, 10.926], [4.961, 10.188, 9.615], [9.454, 0.824, 11.061], [5.949, 5.81, 15.234], [0.06, 5.232, 11.922], [2.338, 2.895, 5.791], [8.068, 1.47, 11.702], [3.535, 6.734, 9.745], [6.358, 5.381, 9.899], [3.351, 7.867, 7.387], [0.69, 3.065, 5.659], [9.98, 10.101, 7.162], [4.397, 5.188, 5.902], [6.538, 1.843, 11.122], [5.909, 9.111, 8.891], [2.684, 7.706, 12.109], [5.934, 4.643, 5.698], [2.359, 10.478, 5.636], [3.961, 5.355, 7.47], [3.424, 9.337, 5.214], [2.252, 0.192, 7.268], [2.692, 1.472, 5.041], [4.458, 0.77, 8.476], [8.807, 7.499, 6.36], [10.143, 7.243, 7.224], [4.354, 6.725, 5.287], [0.724, 8.402, 9.563], [4.753, 5.038, 12.09], [8.727, 4.083, 10.127], [9.003, 0.622, 7.944], [7.481, 0.161, 7.514], [1.944, 6.968, 16.149], [3.5, 5.333, 24.16], [4.65, 3.582, 24.584], [7.759, 8.903, 20.492], [2.203, 5.288, 17.172], [-0.308, 7.081, 19.243], [-0.046, 10.652, 19.181], [9.9, 3.592, 24.588], [9.078, 9.0, 18.814], [6.471, 8.58, 18.897], [1.044, 7.088, 20.919], [2.208, 3.59, 24.535], [9.631, 1.8, 14.11], [4.971, 5.333, 22.77], [8.776, 9.591, 15.967], [8.906, 3.51, 20.688], [4.97, 8.835, 22.768], [9.897, 10.591, 24.583], [5.083, 10.5, 19.118], [7.455, 10.589, 24.534], [7.497, 8.839, 22.576], [4.971, 1.836, 22.765], [3.807, 1.51, 18.677], [2.206, 10.586, 24.531], [8.779, 7.087, 20.603], [9.064, 5.184, 18.898], [2.25, 1.842, 22.576], [9.192, 1.83, 18.79], [2.248, 8.84, 22.571], [1.078, 3.727, 20.927], [4.648, 10.585, 24.581], [4.645, 7.083, 24.583], [3.559, 3.633, 20.372], [5.04, 7.089, 19.442], [0.836, 10.592, 23.058], [2.637, 1.804, 20.456], [7.499, 5.338, 22.579], [9.896, 7.088, 24.584], [0.581, 0.305, 17.22], [7.454, 7.092, 24.534], [4.432, 6.315, 15.16], [6.089, 3.586, 23.058], [7.737, 1.847, 20.464], [0.839, 3.592, 23.06], [1.086, 8.686, 18.911], [6.323, 7.149, 21.011], [7.5, 1.841, 22.577], [6.33, 10.51, 20.826], [7.458, 3.589, 24.535], [2.475, 5.389, 20.509], [3.498, 8.834, 24.157], [8.748, 8.838, 24.162], [7.659, 5.216, 20.495], [6.085, 7.085, 23.059], [8.752, 5.338, 24.163], [2.204, 7.09, 24.527], [3.504, 1.835, 24.159], [3.616, 7.087, 20.877], [-0.101, 3.56, 19.271], [6.087, 10.587, 23.058], [-0.28, 8.84, 22.772], [3.663, 10.549, 20.7], [6.401, 3.509, 20.905], [1.15, 10.556, 20.845], [7.928, 3.028, 16.229], [8.752, 1.841, 24.163], [2.487, 8.823, 20.457], [-0.278, 1.844, 22.772], [2.249, 5.335, 22.574], [0.834, 7.089, 23.055], [1.117, 5.484, 18.962], [1.232, 1.968, 19.053], [-0.28, 5.339, 22.77], [9.87, 9.94, 11.765], [3.598, 5.799, 18.68], [1.025, 9.135, 14.415], [7.507, 2.746, 14.025], [3.159, 7.951, 14.395], [6.6, 0.911, 14.92], [8.922, 4.898, 16.572], [9.57, 7.063, 17.169], [7.523, 8.116, 16.938], [6.516, 1.666, 18.815], [0.429, 3.461, 13.407], [3.921, 8.78, 18.943], [0.491, 8.705, 16.538], [6.738, 5.946, 16.672], [0.136, 1.927, 11.321], [7.026, 6.877, 14.47], [8.894, 10.638, 20.678], [9.586, 10.074, 13.973], [5.975, 4.312, 14.61], [0.38, 7.787, 11.636], [4.695, 9.37, 14.808], [5.005, 3.564, 18.698], [9.221, 7.566, 13.192], [4.053, 3.568, 13.465], [6.228, 5.433, 19.143], [5.786, 10.306, 17.038], [2.192, 2.025, 16.62], [3.433, 3.771, 17.128], [0.508, 3.97, 17.128], [7.851, 1.078, 16.977]]}, "run_times": ["melt and quench of 2 cells with the learned potential PET-MAD, 64 runs (174 atoms): 2,160 to 6,438 s each on 4 vCPUs (AMD EPYC, Intel Xeon).", "r²SCAN relaxation in VASP, 128 runs (174 atoms): 1,332 to 7,507 s each on 16 vCPUs (AMD EPYC, Intel Xeon).", "HSE06 single point in VASP, 4 runs (174 atoms): 1,498 to 1,744 s each on 16 vCPUs (AMD EPYC)."]}